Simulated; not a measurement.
{"formula": "AgMgCrF6", "space_group": "P-31c", "property": "electronic permittivity and Born charges", "method": {"name": "HSE06 perturbation theory, with the ions held, on the structure from r²SCAN+U (U = 1 eV on Cr), in its magnetic order", "program": "dft", "known_error": "In our tests of HSE06 on 15 magnetic insulators, beside four in which it gave no value or didn't finish, the electronic permittivity was typically 6% from the measured one, and no crystal's mean error was much over 10%, except in two compounds of Eu, whose values were 20 and 51% too high."}, "notes": ["The indices and the reflectance, at normal incidence, hold well below the gap and above the vibrations, and the polarisability is by Clausius and Mossotti's relation. A single permittivity is a mean over directions, and the single index and the reflectance follow from the mean electronic permittivity. The principal indices are listed lowest first, and the birefringence is their spread.", "Tensors have x along a and y in the plane of a and b, and a Born tensor is that of the atom at its site's listed position, with a row for each direction of the field.", "The structure's stability wasn't tested in HSE06.", "The remaining notes are on the crystal's structure and ground state.", "In our tests on five chlorides and bromides, the gap in r²SCAN with a U was up to 1.5 eV too narrow. We have tested no fluoride, whose gap may be several eV too narrow.", "r²SCAN+U can choose the wrong magnetic order, or give one to a crystal that really has none."], "caution": "The crystal's structure or ground state is in some doubt; see the notes after the results.", "structure": {"cell": {"a": 5.214, "c": 10.305}, "sites": [["Ag", "2b", 0, 0, 0], ["Mg", "2c", "1/3", "2/3", 0.25], ["Cr", "2d", "2/3", "1/3", 0.25], ["F", "12i", 0.0106, 0.3743, 0.6487]], "relaxed_in": "r²SCAN+U (U = 1 eV on Cr)", "starting_structure": "a calculated one from the Alexandria database"}, "values": {"electronic_permittivity": 2.25, "refractive_index": 1.5, "principal_refractive_indices": [1.486, 1.507, 1.507], "birefringence": 0.021, "reflectance_below_the_gap": 0.04, "electronic_polarisability_Å3_per_formula_unit": 8.52, "electronic_permittivity_tensor": [[2.27, 0, 0], [0, 2.27, 0], [0, 0, 2.21]], "born_charges_e": [{"site": "Ag", "mean": 1.38, "tensor": [[1.3, -0.06, 0], [0.06, 1.3, 0], [0, 0, 1.54]]}, {"site": "Mg", "mean": 2.02, "tensor": [[2.23, 0, 0], [0, 2.23, 0], [0, 0, 1.6]]}, {"site": "Cr", "mean": 3.02, "tensor": [[3.19, 0, 0], [0, 3.19, 0], [0, 0, 2.68]]}, {"site": "F", "mean": -1.07, "tensor": [[-1.03, -0.23, -0.04], [-0.28, -1.21, -0.44], [-0.07, -0.44, -0.97]]}]}, "ground_state": {"method": "r²SCAN+U", "program": "dft", "energy_above_hull_meV_per_atom": 32, "magnetic_order": "ferromagnetic", "kind_of_order_is_decided_in_this_method": false}, "notes_on_the_results": {"notes": ["The remaining notes are on the crystal's structure and ground state.", "The magnetic order is undecided, since the lowest states are too close to rank with confidence.", "The gap depends on the order: in r²SCAN+U and on the same k-points, another state, with opposed spins and no net moment, has a gap that is 0.12 eV wider."]}, "run_times": {"this_property": ["HSE06 single point (18 atoms, 12 k-points, spin-polarised): 20 s on 16 vCPUs (Intel Xeon).", "HSE06 DFPT permittivity and Born charges with their ground state (18 atoms, 12 k-points, further k-points of its own for the field's response, spin-polarised): 5.1 min on 16 vCPUs (Intel Xeon).", "Together these used 87 vCPU-minutes."]}}